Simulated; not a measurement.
{"formula": "Ba2Sr3CaMg2Si4O16", "space_group": "P3m1", "property": "band gap", "method": {"name": "HSE06, without phonons or spin–orbit coupling, but for the values that name the coupling", "program": "dft"}, "notes": ["Whether the gap is direct is left open, since the calculated cell is nearly 2 copies of a smaller one, whose bands it folds together."], "structure": {"cell": {"a": 5.48, "c": 13.924}, "sites": [["Ba", "1a", 0, 0, 0], ["Ba", "1a", 0, 0, 0.4973], ["Sr", "1b", "1/3", "2/3", 0.1703], ["Sr", "1b", "1/3", "2/3", 0.6682], ["Sr", "1c", "2/3", "1/3", 0.8289], ["Ca", "1c", "2/3", "1/3", 0.3314], ["Mg", "1a", 0, 0, 0.2506], ["Mg", "1a", 0, 0, 0.7471], ["Si", "1b", "1/3", "2/3", 0.3853], ["Si", "1b", "1/3", "2/3", 0.8843], ["Si", "1c", "2/3", "1/3", 0.1157], ["Si", "1c", "2/3", "1/3", 0.6093], ["O", "1b", "1/3", "2/3", 0.5], ["O", "1b", "1/3", "2/3", 0.9991], ["O", "1c", "2/3", "1/3", 0.0006], ["O", "1c", "2/3", "1/3", 0.4935], ["O", "3d", 0.175, 0.825, 0.3382], ["O", "3d", 0.1748, 0.8252, 0.8369], ["O", "3d", 0.8248, 0.1752, 0.163], ["O", "3d", 0.8248, 0.1752, 0.6573]], "relaxed_in": "r²SCAN", "starting_structure": "a calculated one from the Materials Project"}, "values": {"band_gap_eV": 6.64, "gap_type": null, "least_direct_gap_eV": null, "band_gap_with_spin_orbit_eV": 6.64}, "ground_state": {"method": "r²SCAN", "program": "dft", "energy_above_hull_meV_per_atom": 7, "band_gap_eV": 5.74, "magnetic_order": "none"}, "notes_on_the_results": {"notes": ["Spin–orbit coupling doesn't change the gap in r²SCAN on this structure, and so is taken not to change HSE06's."], "on_the_method": {"known_error": "In our tests on 19 crystals other than halides to which it gave over 6 eV, HSE06 missed the measured gap, mostly an edge of absorption, by 0.65 eV on average, and was usually too narrow."}}, "run_times": {"this_property": ["HSE06 single point with band energies (28 atoms, 36 k-points, bands at 3 k-points): 75 s on 16 vCPUs (AMD EPYC).", "r²SCAN+SOC single point with band energies (28 atoms, 36 k-points, with a search for the band edges over many further k-points): 93 s on 16 vCPUs (AMD EPYC).", "Together these used 45 vCPU-minutes.", "Of these, the runs added for a study of the band edges with spin–orbit coupling (methods run: r²SCAN+SOC) used 25 vCPU-minutes.", "A calculation may also rest on runs that weren't added for it."]}}